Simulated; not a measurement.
{"formula": "C4H7N2O3PZn", "space_group": "P2_12_12_1", "property": "relaxed structure and formation energy", "method": {"name": "r²SCAN+rVV10", "program": "dft", "known_error": "On molecular and organic crystals with hydrogen in our tests, none with a Hubbard U, it put 14 formation energies 0.1 eV per atom below their measured enthalpies, and made volumes 5% too small, on average. Its competing phases and elements may have used any of our builds. Put on one zero, their energies agreed within 0.13 meV per atom in nine of ten, but about one magnetic run in fifty ended in another state."}, "notes": ["The hull is built from a list of measured and predicted phases of these elements, in the same method. Most of those were relaxed by a learned potential and then loosely by DFT, which in a few left the potential's cell as it was.", "The formation energy leaves out zero-point energy, which matters with so much hydrogen.", "An organic compound can lie far above the hull and still keep, since its bonds change only over high barriers.", "The groups are judged by their atoms' distances, and leave out bonds to metals.", "A label such as C1 counts that element's sites, in the structure's order.", "Our list of phases has no other structure of this formula, so none was compared.", "The gap in r²SCAN+rVV10 is typically 20 to 30% too narrow, by our tests."], "structure": {"cell": {"a": 5.16, "b": 9.601, "c": 14.246}, "sites": [["Zn", "4a", 0.0404, 0.1113, 0.0781], ["C", "4a", 0.0056, 0.8148, 0.147], ["C", "4a", 0.0435, 0.5602, 0.1783], ["C", "4a", 0.1346, 0.1462, 0.5734], ["C", "4a", 0.1396, 0.285, 0.5946], ["P", "4a", 0.0361, 0.2283, 0.8694], ["O", "4a", 0.0919, 0.1176, 0.9435], ["O", "4a", 0.1834, 0.3645, 0.8849], ["O", "4a", 0.252, 0.7557, 0.6466], ["N", "4a", 0.131, 0.6928, 0.1411], ["N", "4a", 0.1425, 0.9152, 0.1064], ["H", "4a", -0.013, 0.0852, 0.5392], ["H", "4a", 0.0193, 0.4846, 0.122], ["H", "4a", 0.007, 0.3696, 0.5811], ["H", "4a", 0.1399, 0.0765, 0.2856], ["H", "4a", 0.1246, 0.1688, 0.7849], ["H", "4a", 0.1791, 0.326, 0.3186], ["H", "4a", 0.1867, 0.5223, 0.2283]], "relaxed_in": "r²SCAN+rVV10", "before_relaxation": {"source": "a measured one from the Crystallography Open Database", "space_group": "P2_12_12_1", "cell": {"a": 5.249, "b": 9.641, "c": 14.521}, "sites": [["Zn", "4a", 0.0432, 0.1132, 0.0766], ["C", "4a", 0.0061, 0.8158, 0.1455], ["C", "4a", 0.0377, 0.5619, 0.1777], ["C", "4a", 0.1395, 0.1469, 0.5734], ["C", "4a", 0.147, 0.2848, 0.5949], ["P", "4a", 0.0412, 0.2301, 0.871], ["O", "4a", 0.0904, 0.1206, 0.9443], ["O", "4a", 0.1928, 0.3626, 0.885], ["O", "4a", 0.2395, 0.7607, 0.6445], ["N", "4a", 0.1278, 0.6945, 0.1408], ["N", "4a", 0.1396, 0.9154, 0.105], ["H", "4a", 0.0049, 0.1012, 0.5419], ["H", "4a", 0.0195, 0.4949, 0.1274], ["H", "4a", 0.0215, 0.3526, 0.5809], ["H", "4a", 0.1276, 0.0753, 0.2922], ["H", "4a", 0.131, 0.169, 0.7963], ["H", "4a", 0.155, 0.3291, 0.326], ["H", "4a", 0.1609, 0.5266, 0.2227]]}}, "values": {"formation_energy_eV_per_atom": -0.642, "energy_above_hull_meV_per_atom": 167, "cohesive_energy_eV_per_atom": 4.56, "band_gap_eV": 5.11, "gap_is_direct": true, "least_direct_gap_eV": 5.11, "density_g_per_cm3": 2.14, "volume_Å3_per_atom": 9.8, "magnetic_order": "none", "covalent_groups_of_non_metals_per_formula_unit": {"C4H6N2": 1, "HPO3": 1}, "dimensions_of_bonding": 1, "is_polar": false, "nearest_neighbours_Å": {"C–H": 1.08, "C–N": 1.33, "P–H": 1.41, "P–O": 1.53, "Zn–O": 1.93}, "neighbours": {"Zn": "3 O (2 at 1.93 and 1 at 1.94 Å) and 1 N at 2.00 Å [ZnO₃N tetrahedron, angles 101 to 114°]", "C1": "1 H at 1.08 Å and 2 N at 1.33 and 1.34 Å (N–C–N 110°)", "C2": "3 H at 1.09 Å and 1 N at 1.45 Å", "C3 and C4": "1 H at 1.08 Å, 1 C at 1.37 Å and 1 N at 1.37 to 1.38 Å (C–C–N 106 to 109°)", "P": "1 H at 1.41 Å and 3 O at 1.53 Å", "O1, O2 and O3": "1 P at 1.53 Å and 1 Zn at 1.93 to 1.94 Å (P–O–Zn 125 to 133°)", "N1": "3 C (1 at 1.34, 1 at 1.37 and 1 at 1.45 Å)", "N2": "2 C at 1.33 and 1.38 Å (106° apart) and 1 Zn at 2.00 Å", "H1, H2, H3, H4, H6 and H7": "1 C at 1.08 to 1.09 Å", "H5": "1 P at 1.41 Å"}, "lowest_mixture_of_other_formulas": [{"formula": "NH4Zn(NH3)PO4", "space_group": "P2_1/c", "share_of_atoms": 0.584, "formation_energy_eV_per_atom": -1.19}, {"formula": "C", "share_of_atoms": 0.194}, {"formula": "CH4", "space_group": "I-43m", "share_of_atoms": 0.139, "formation_energy_eV_per_atom": -0.258, "structure_is_from": "the Materials Project"}, {"formula": "Zn4P6ON12", "space_group": "I-43m", "share_of_atoms": 0.043, "formation_energy_eV_per_atom": -0.74, "structure_is_from": "the Materials Project"}, {"formula": "NH4Zn4(NH3)(PO4)3", "space_group": "P-1", "share_of_atoms": 0.021, "formation_energy_eV_per_atom": -1.649, "structure_is_from": "the Materials Project"}, {"formula": "Zn2PN3", "space_group": "Cmc2_1", "share_of_atoms": 0.018, "formation_energy_eV_per_atom": -0.601, "structure_is_from": "the Materials Project"}], "energy_above_that_mixture_meV_per_atom": 167}, "measured": ["Measured at 100 K: a = 5.249 Å, b = 9.641 Å and c = 14.521 Å (Fan et al., Inorganic Chemistry, 2005; COD 4300772). The relaxed volume is 4.0% smaller. In the measured cell, the relaxed fractional coordinates put every atom but H within 0.09 Å of its measured place, and every H within 0.19 Å. A measured place of H is often rough, above all where it was found with X-rays, which hardly see H and put it too near the atom that it is bonded to.", "Measured: volume 10.21 Å³/atom (100 K, diffraction)."], "notes_on_the_results": {"notes": ["DFT reaches this structure both by itself and after a learned potential has taken the relaxation's first steps. No distortion of lower symmetry was looked for, except any that an order of spins or orbitals brings, so the crystal may be unstable against one.", "Through its 3 O and 1 N, Zn shares corners with 3 P. Through its 3 O, P shares corners with 3 Zn. That count leaves out C.", "The strongest bonds, judged by their lengths, form chains, and the shortest contact between those is H–H at 2.28 Å. Between atoms other than H it is C–O at 3.24 Å.", "The formation energy is relative to hcp Zn, graphite, black P (measured enthalpies usually start from red P or else from white P, which lies higher), O₂ molecules, N₂ molecules and H₂ molecules.", "The relaxed crystal is itself among the listed phases, and the Materials Project or the COD lists a sample in its space group.", "No moments survive from a start with parallel spins.", "The band gap is direct, at a point near k = (0.4, 0, 0). Here k is in the reciprocal axes of the conventional cell."]}, "run_times": {"relaxation_and_ground_state": ["The learned potential PET-MAD, first guess at the structure, which DFT may not use (72 atoms): 45 s on 4 vCPUs (AMD EPYC).", "r²SCAN+rVV10 single point, 2 runs (72 atoms, 16 k-points, spin-polarised): 24 to 29 s each on 16 vCPUs (AMD EPYC).", "r²SCAN+rVV10 relaxation, 4 runs (72 atoms): from 27 s (8 k-points, 9 steps) to 50 s (16 k-points, 13 steps) on 16 vCPUs, summing to 2.5 min.", "r²SCAN+rVV10 single point with band energies, 2 runs (72 atoms, 16 k-points): 26 s (bands at 37 k-points) and 34 s (bands at 29 k-points) on 16 vCPUs (AMD EPYC).", "Together these used 74 vCPU-minutes."]}}